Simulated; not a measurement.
{"formula": "C14H14N4S2", "space_group": "P2_1/c", "property": "effective masses", "method": {"name": "r²SCAN+rVV10 without spin–orbit coupling or phonons, as the bare bands' conductivity masses, averaged over each edge's carriers at 300 K", "program": "The DFT code and BoltzTraP2 26.3.1"}, "notes": ["A carrier's mass is the harmonic mean over directions.", "The distance to the next band is the least at one k-point, among the states within 0.1 eV of the edge.", "A density-of-states mass gives the effective density of states at 300 K, and can lie under the conductivity mass where a band isn't parabolic.", "Coordinates of k are in the reciprocal axes of the conventional cell."], "caution": "Some of these results are doubtful; see the notes after them.", "values": {"electron_mass_mₑ": 1.7, "electron_masses_by_direction_mₑ": {"along b": 1.5, "at 12° from the normal to the bc plane": 1.5, "at 12° from c": 2.5}, "electron_density_of_states_mass_mₑ": 1.6, "effective_density_of_conduction_states_at_300_K_per_cm3": 5e+19, "conduction_bottom_at": "Γ", "distance_to_the_next_conduction_band_eV": 0.0, "hole_mass_mₑ": 22, "hole_masses_by_direction_mₑ": {"at 20° from c": 15, "along b": 28, "at 20° from the normal to the bc plane": 31}, "hole_density_of_states_mass_mₑ": 14, "effective_density_of_valence_states_at_300_K_per_cm3": 1.3e+21, "valence_top_at": "near k = (0.3, 0, 0.14)", "distance_to_the_next_valence_band_eV": 0.0}, "structure": {"cell": {"a": 8.053, "b": 5.26, "c": 16.053, "beta": 94.64}, "sites": [["C", "4e", 0.0829, 0.0629, 0.4933], ["C", "4e", 0.1394, 0.7127, 0.2189], ["C", "4e", 0.27, 0.0997, 0.0464], ["C", "4e", 0.2677, 0.5389, 0.2353], ["C", "4e", 0.2728, 0.5966, 0.6148], ["C", "4e", 0.4049, 0.5534, 0.1881], ["C", "4e", 0.4075, 0.7621, 0.6266], ["H", "4e", 0.0409, 0.2083, 0.0902], ["H", "4e", 0.0307, 0.7925, 0.7546], ["H", "4e", 0.2734, 0.0036, 0.9856], ["H", "4e", 0.2596, 0.1024, 0.784], ["H", "4e", 0.3807, 0.2224, 0.0535], ["H", "4e", 0.5087, 0.0772, 0.6989], ["H", "4e", 0.5121, 0.7491, 0.5883], ["N", "4e", 0.1221, 0.2488, 0.5462], ["N", "4e", 0.1415, 0.6073, 0.6602], ["S", "4e", 0.1999, 0.5299, 0.9176]], "relaxed_in": "r²SCAN+rVV10", "starting_structure": "a measured one from the Crystallography Open Database"}, "ground_state": {"method": "r²SCAN+rVV10", "program": "dft", "energy_above_hull_meV_per_atom": 203, "magnetic_order": "none"}, "notes_on_the_results": {"notes": ["The valence band comes within 0.02 eV of its top at Γ too.", "The remaining notes are on the crystal's structure and ground state.", "Its volume ends 6% smaller than in the measured structure from which it began. The calculation leaves out thermal and zero-point expansion.", "In our tests on crystals of molecules, so narrow a gap in r²SCAN+rVV10 was typically 25 to 40% narrower than HSE06's, which may itself be too narrow."], "on_the_method": {"known_error": "We have no test on crystals of molecules or on bands as narrow as its holes', whose masses depend strongly on the functional, and whose real carriers often hop as small polarons."}}, "run_times": {"this_property": ["r²SCAN+rVV10 single point with band energies, 6 runs (68 atoms, 18 k-points): from 5 s (bands at 1 k-point) to 1.9 min (bands at 320 k-points) on 16 vCPUs, summing to 4.7 min.", "BoltzTraP2, band interpolation and Boltzmann transport (68 atoms, 6 bands, 162 irreducible k-points): 2 s on 4 vCPUs (AMD EPYC).", "Together these used 75 vCPU-minutes."]}}